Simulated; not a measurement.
{"formula": "ZnSnSb2", "space_group": "I-42d", "property": "the electronic and static permittivities, Born charges and optical vibrations at Γ", "method": {"name": "the dielectric response, starting from the crystal as relaxed in r²SCAN+rVV10", "program": "our DFT code", "as_run": ["Our DFT code calculated the response to a field by perturbation theory in r²SCAN, and the vibrations at Γ from displacements in r²SCAN+rVV10, for the relaxed crystal."], "in_general": "Perturbation theory gives the electronic permittivity and, except in most magnets, the Born charges. Where it can't take the ground state's functional, another stands in. Harmonic vibrations give the ions' part. Against measurements, r²SCAN's electronic permittivity was typically 5% off (HSE06's 2%), at worst 31% high or 66% low, and the top frequency 3%. Across 120 crystals, r²SCAN's static permittivity was typically 4% off below 20, and 21% above. Our DFT code gives the electrons' response and force constants. A repeat uses VASP. Our own scripts take slopes where runs give only forces or Berry phases, impose symmetry and sum rules, find the modes, and apply Gonze and Lee's formulas.", "caveats": ["In our tests r²SCAN's ε∞ was 7% above measurement in GaAs, but 29% in Cu₂O, whose band edge has d states."]}, "notes": ["Our DFT code calculated the response to a field by perturbation theory in r²SCAN, and the vibrations at Γ from displacements in r²SCAN+rVV10, for the relaxed crystal."], "caution": "Some of these results are doubtful; see the notes after them.", "values": {"electronic_permittivity": null, "static_permittivity": null, "refractive_index": null, "birefringence": null, "lowest_optical_vibration_at_Γ_in_cm⁻¹": null, "highest_vibration_at_Γ_without_the_longitudinal_shift_in_cm⁻¹": null, "highest_vibration_at_Γ_with_the_longitudinal_shift_in_cm⁻¹": null}, "structure": {"cell": {"a": 6.28, "c": 12.601}, "sites": [["Zn", "4a", 0, 0, 0], ["Sn", "4b", 0, 0, 0.5], ["Sb", "8d", 0.2233, 0.25, 0.125]], "relaxed_in": "r²SCAN+rVV10", "starting_structure": "a calculated one from the Materials Project"}, "notes_on_the_results": {"notes": ["This tool's values are printed only as calculated, and are too unsure to count as results. In r²SCAN+rVV10 the least direct gap is only 0.25 eV, under our limit of 0.3 eV, below which the response to a field may not be converged.", "Electronic permittivity ε∞, with the ions held: 17.42 in the plane of a and b and 17.17 along c, with a mean of 17.34. Well below the gap and above the vibrations, the mean gives a refractive index of 4.164, and the birefringence is 0.029, with the lower index for a field along c. In r²SCAN, whose gaps are usually too narrow, the least direct gap is only 0.25 eV, so the index and the figures that follow from it may be too large. In our tests r²SCAN's ε∞ was 7% above measurement in GaAs, but 29% in Cu₂O, whose band edge has d states.", "Born charges in e, as means over directions: Zn +1.62, Sn +1.66, Sb −1.64 (principal values −2.15, −1.45 and −1.32).", "Static permittivity, with the ions free and the cell held: 18.5 in the plane of a and b and 18.4 along c, with a mean of 18.5. Of the 1.17 that the ions add to the mean, 0.67 comes from the vibration at 196 cm⁻¹ (kinetic energy 42% Sb, 42% Zn and 16% Sn) and 0.31 from that at 205 cm⁻¹ (57% Zn and 42% Sb). The polar vibrations' mean frequency, weighted by what each adds and taken over inverse squares, is 196 cm⁻¹. That leaves out those under 152 cm⁻¹, which together add only 0.04.", "Optical vibrations at Γ, without the longitudinal shift, in cm⁻¹: 46* (×2), 66*, 69* (×2), 69, 134, 134, 150, 152* (×2), 170, 182* (×2), 183*, 188* (×2), 192, 196* (×2), 205*. Those marked * are infrared-active. The lowest one's kinetic energy is 52% Sb, 28% Sn and 20% Zn, and the highest one's 57% Zn and 42% Sb. With the field that a long polar wave brings, the highest frequency in any direction is 211 cm⁻¹."], "on_the_method": {"caveats": ["This tool's values are printed only as calculated, and are too unsure to count as results.", "In r²SCAN, whose gaps are usually too narrow, the least direct gap is only 0.25 eV, so the index and the figures that follow from it may be too large."]}}, "run_times": {"this_calculation": ["Our DFT code, r²SCAN+rVV10 finite-difference Γ-point phonons with their ground state (8 atoms, 147 k-points): 2.4 min on 16 vCPUs (AMD EPYC).", "Our DFT code, r²SCAN DFPT permittivity and Born charges with their ground state (8 atoms, 147 k-points, 3,072-point non-uniform k-mesh for the field's response in a reduced basis): 29 min on 32 vCPUs (AMD EPYC).", "Together these used 16 vCPU-hours."]}}